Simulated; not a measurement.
{"formula": "BaAg2SiTe3Se", "space_group": "Cm", "property": "electronic permittivity and Born charges", "method": {"name": "HSE06 perturbation theory, with the ions held, on the structure from r²SCAN+rVV10", "program": "dft", "known_error": "In our tests of HSE06 on 19 crystals without moments, the electronic permittivity was typically 2% from the measured one, and at worst 35% too low."}, "notes": ["The indices and the reflectance, at normal incidence, hold well below the gap and above the vibrations, and the polarisability is by Clausius and Mossotti's relation. A single permittivity is a mean over directions, and the single index and the reflectance follow from the mean electronic permittivity. The principal indices are listed lowest first, and the birefringence is their spread.", "Tensors have x along a and y in the plane of a and b, and a Born tensor is that of the atom at its site's listed position, with a row for each direction of the field. An element's sites are numbered in the structure's order.", "The structure's stability wasn't tested in HSE06.", "The values leave out spin–orbit coupling.", "The remaining notes are on the crystal's structure and ground state.", "r²SCAN+rVV10 puts Cu's and Ag's filled d levels too high, so such a compound's gap is typically 0.6 to 1.1 eV too narrow, and can close."], "caution": "Some of these results are doubtful; see the notes after them.", "structure": {"cell": {"a": 8.71, "b": 10.627, "c": 6.682, "beta": 129}, "sites": [["Ag", "4b", 0, 0.2455, 0], ["Ba", "2a", 0.4704, 0, 0.4631], ["Si", "2a", 0.9923, 0, 0.5172], ["Te", "2a", 0.6442, 0, 0.1039], ["Te", "4b", 0.1497, 0.1951, 0.5064], ["Se", "2a", 0.0096, 0, 0.8706]], "relaxed_in": "r²SCAN+rVV10", "starting_structure": "a calculated one from the Open Quantum Materials Database"}, "values": {"electronic_permittivity": 7.35, "refractive_index": 2.71, "principal_refractive_indices": [2.529, 2.776, 2.819], "birefringence": 0.29, "reflectance_below_the_gap": 0.213, "electronic_polarisability_Å3_per_formula_unit": 39.0, "electronic_permittivity_tensor": [[6.42, 0, 0.17], [0, 7.95, 0], [0.17, 0, 7.69]], "born_charges_e": [{"site": "Ag", "mean": 1.2, "tensor": [[0.49, 0.02, 0.03], [0.12, 1.64, 0.03], [-0.01, 0.14, 1.48]]}, {"site": "Ba", "mean": 2.77, "tensor": [[2.9, 0, -0.08], [0, 2.71, 0], [-0.02, 0, 2.69]]}, {"site": "Si", "mean": 2.4, "tensor": [[2.71, 0, -0.01], [0, 2.25, 0], [-0.14, 0, 2.25]]}, {"site": "Te1", "mean": -1.87, "tensor": [[-1.57, 0, -0.19], [0, -1.75, 0], [-0.03, 0, -2.28]]}, {"site": "Te2", "mean": -1.78, "tensor": [[-1.57, -0.11, -0.1], [0.05, -2.27, 0.01], [-0.07, 0, -1.49]]}, {"site": "Se", "mean": -2.16, "tensor": [[-1.88, 0, 0.43], [0, -1.95, 0], [0.33, 0, -2.66]]}]}, "ground_state": {"method": "r²SCAN+rVV10", "program": "dft", "energy_above_hull_meV_per_atom": 38, "magnetic_order": "none"}, "notes_on_the_results": {"notes": ["Those differ slightly, which adds to the error of any difference between the runs, and can by itself fail a check.", "The field's first k-mesh was too coarse, so HSE06's response is from a finer one.", "Where the gap without exact exchange is narrow or closed, as it is here, HSE06's electronic permittivity can be far off."]}, "run_times": {"this_property": ["HSE06 single point (8 atoms, 36 k-points): 22 s on 16 vCPUs (Intel Xeon).", "HSE06 DFPT permittivity and Born charges with their ground state (8 atoms, 36 k-points): 11 min on 32 vCPUs (Intel Xeon).", "HSE06 DFPT permittivity and Born charges with their ground state (8 atoms, 128 k-points, further k-points of its own for the field's response): 6.6 min on 32 vCPUs (Intel Xeon).", "Together these used 9.7 vCPU-hours."]}}